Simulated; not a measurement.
{"property": "XPS core-level shifts at a defect", "host": "Hf₀.₅Zr₀.₅O₂ in hafnia's polar orthorhombic form, with Hf and Zr in alternate (001) planes", "formula": "HfZrO4", "space_group": "Pc", "defect": "N on a site of O next to W on a site of Hf", "symbol": "N_O–W_Hf(+1)", "charge": 1, "series": ["Core-level shifts of N in Hf₀.₅Zr₀.₅O₂ in hafnia's polar orthorhombic form, with Hf and Zr in alternate (001) planes", "Core-level shifts of W in Hf₀.₅Zr₀.₅O₂ in hafnia's polar orthorhombic form, with Hf and Zr in alternate (001) planes", "Core-level shifts of the host's atoms around a guest on a site of O next to W on a site of Hf in Hf₀.₅Zr₀.₅O₂ in hafnia's polar orthorhombic form, with Hf and Zr in alternate (001) planes"], "method": "Every value is calculated by DFT, and not measured, in the plane-wave PAW program VASP 6.6.1. The cell has 144 sites, on a lattice from r²SCAN in our DFT code, with one mean-value k-point, a cutoff of 410 eV and the PAW files Hf_sv_GW, N, O, W_sv and Zr_sv. The start is the lowest state of this charge in an earlier search of many sites, shapes and spins, in r²SCAN and HSE06. Its relaxation is in the meta-GGA r²SCAN, as a closed shell. That state's bonds, charges and core levels are used to choose at most three atoms, within 5.5 Å of the defect. On that structure, r²SCAN, the screened hybrid HSE06 and the GGA PBEsol give each one's binding energy as the difference of two total energies (ΔSCF), without and with a whole core hole. Its electron leaves the cell, the valence electrons relax, and the atoms and the other core electrons are held. The hole has no spin, and there is no spin–orbit coupling. Such an energy holds a constant of the PAW file, so only its shift is given, from a reference in the same supercell. Our own code aligns each cell with the perfect one by its far atoms' core levels, and takes out the potential of a charged defect's images, as Kumagai and Oba's point charges (Phys. Rev. B 89, 195205) in the crystal's calculated static permittivity. Bader charges are from critic2, with the smooth valence density summed in the whole density's basins, so they can differ from all-electron ones. The warm-ups start from neutral atoms' density, which in a charged cell draws a harmless warning from VASP's mixer (BRMIX).", "definitions": "A positive shift is to a higher binding energy. It's that between two peaks of one sample, with one Fermi level, in the limit of few defects. A defect that moves the Fermi level also moves all the peaks together, which isn't counted. A charged defect's own potential is counted, with no screening by free carriers or by a nearby defect of the other sign. The initial-state part is from the Kohn–Sham core level in the ground state, and the screening part is the rest, which is negative where the electrons screen the hole better than at the reference. The final state is the one that an SCF with a closed shell reached, and there are no satellites, widths or intensities. Few atoms lie beside a dilute defect, so a shift doesn't show that its peak could be seen. A small v is a vacancy.", "lab_check": "This method missed its lab check, whose mark was a mean miss of 25%. On 36 shifts of a host's atom with one or two known bonds changed, r²SCAN's mean miss was 0.63 eV, or 56% of the measured shifts' mean size (59% in HSE06 and 52% in PBEsol). Of the 34 that were measured at 0.3 eV or more, it gave 33 the right sign and 1 almost no shift, but it gave the smaller shift of Si–H in silicon the wrong sign. All are lines of O, C, Si, Ge or As, so no metal's line was checked, and none was measured at a lone defect in a bulk crystal. They are of the same bond at a surface, at an interface or in a film, where its strain, screening and charge differ. Our shift was too large in 13 of the 14 where our defect was charged (mostly O–H), and too small in 15 of the 22 where it was neutral. On 6 shifts between two forms of a guest, mostly in heavily doped or implanted samples, r²SCAN's mean miss was 2.55 eV (89%), with every sign right. Most of that miss is from two shifts in SiO₂ between forms of opposite charge, which it made about 2.5 times too large.", "known_error": "In our tests in r²SCAN, a cell about twice as large moved 35 shifts at 16 charged defects by a mean 0.02 eV (1.5% of their mean size) and at most 0.08, and 12 shifts at 6 neutral ones by a mean 0.04 eV (6%) and at most 0.15, at a deep defect in silicon. A cutoff of 600 eV with harder PAW files for the light elements moved 20 shifts by a mean 0.01 eV (0.7%). Like atoms' core levels in the perfect cells differ by up to 0.04 eV, and mostly by under 0.01, so a shift of under 0.1 eV means little. Searching 61 defects again, with three times the random moves, found a lower state at 7 of their 183 stable charges (4%).", "notes": ["In our tests on a few gas molecules, this PAW file for Hf, with its frozen core, made Hf 4f shifts from the HfO₂ molecule's line about 0.3 eV (19%) larger than all-electron ΔSCF's in PySCF."], "lines": [{"line": "N 1s", "atom": "N1", "which": "the defect's own N", "neighbours_in_r²SCAN": "1 W at 1.76 Å, 1 Hf at 2.30 Å and 1 Zr at 2.34 Å", "Bader_charge_in_r²SCAN_e": -1.28, "against": "the line of N_O(-1) in the same crystal", "shift_eV": {"r²SCAN": 1.68, "HSE06": 1.79, "PBEsol": 1.53}, "agreement_between_methods": "The three methods agree on the sign. They span 0.26 eV, or 16% of their mean size.", "parts_in_r²SCAN_eV": {"initial_state": 1.8, "screening": -0.12}, "alignment_and_images_included_in_r²SCAN_eV": 0.26, "reference_sites_in_r²SCAN": [{"neighbours": "2 Hf at 2.09 to 2.18 Å, 2 Zr at 2.10 to 2.17 Å and 4 O at 2.57 to 2.69 Å", "Bader_charge_e": -1.66}]}, {"line": "W 4f", "atom": "W2", "which": "the defect's own W", "neighbours_in_r²SCAN": "1 N at 1.76 Å and 6 O at 1.99 to 2.36 Å", "Bader_charge_in_r²SCAN_e": 2.83, "against": "the line of W_Hf(+2) in the same crystal", "shift_eV": {"r²SCAN": -1.28, "HSE06": -1.46, "PBEsol": -1.17}, "agreement_between_methods": "The three methods agree on the sign. They span 0.29 eV, or 22% of their mean size.", "parts_in_r²SCAN_eV": {"initial_state": -1.35, "screening": 0.07}, "alignment_and_images_included_in_r²SCAN_eV": -0.13, "reference_sites_in_r²SCAN": [{"neighbours": "7 O at 1.84 to 2.19 Å", "Bader_charge_e": 3.06}]}, {"line": "Hf 4f", "atom": "Hf8", "which": "the Hf whose bonds the defect changes most, or one of several such, which is on or near a site of its own, 2.3 Å from the nearest part of the defect", "neighbours_in_r²SCAN": "6 O at 2.03 to 2.24 Å and 1 N at 2.30 Å", "Bader_charge_in_r²SCAN_e": 2.64, "against": "the line of Hf in the perfect crystal", "shift_eV": {"r²SCAN": 0.13, "HSE06": 0.15, "PBEsol": 0.13}, "agreement_between_methods": "The three methods agree on the sign. They span 0.02 eV, or 15% of their mean size.", "parts_in_r²SCAN_eV": {"initial_state": 0.19, "screening": -0.06}, "alignment_and_images_included_in_r²SCAN_eV": 0.13, "reference_sites_in_r²SCAN": [{"neighbours": "7 O at 2.04 to 2.25 Å", "Bader_charge_e": 2.66}]}], "structure_in_r²SCAN": {"shape": "One N lies on a 3-fold site of O, with 1 W at 1.76 Å, 1 Hf at 2.30 Å, 1 Zr at 2.34 Å and 8 O at 2.64 to 2.93 Å. One W lies on a 7-fold site of Hf, with 1 N at 1.76 Å and 6 O at 1.99 to 2.36 Å. Those two atoms are 1.76 Å apart. The site of O that holds N is of kind 3 of 4, which has 2 Hf at 2.04 to 2.13 Å and 1 Zr at 2.17 Å in the perfect crystal.", "largest_force_eV_per_Å": 0.02, "triplet_above_the_closed_shell_at_this_structure_and_k_point_eV": 3.01, "nearest_and_most_shifted_atoms": {"columns": "atom, x, y and z (Å from the defect's middle), Bader charge (e), and initial-state shift (eV; Hf 4f, N 1s, O 1s, W 4f and Zr 3d) from its own site in the perfect crystal, or for one of the defect's own atoms from its reference", "rows": ["N1 -0.410 0.708 -0.324 -1.28 +1.80", "W2 0.410 -0.708 0.325 +2.83 -1.35", "O3 0.908 0.149 2.054 -1.25 +0.74", "O4 -0.856 -1.702 1.541 -1.28 +0.59", "O5 1.368 -2.014 -0.881 -1.27 +0.64", "O6 2.173 0.166 -0.270 -1.27 +0.53", "O7 -1.155 -1.791 -0.898 -1.29 +0.23", "Hf8 -2.236 1.926 0.369 +2.64 +0.19", "Zr9 0.130 1.927 -2.252 +2.65 +0.14", "O10 1.722 -2.185 1.623 -1.32 +0.06", "O11 -1.139 3.204 -0.913 -1.34 +0.23", "O12 -3.086 0.243 -0.377 -1.31 +0.18", "O13 -1.703 0.951 2.191 -1.32 +0.10", "O14 -1.653 0.920 -2.921 -1.32 +0.17", "O15 1.495 2.857 -0.917 -1.34 +0.22", "O16 0.991 0.227 -2.945 -1.31 +0.12", "Zr17 0.098 1.911 2.884 +2.68 +0.32"]}, "references": {"N_O(-1)": "One N lies on a 4-fold site of O, with 2 Hf at 2.09 to 2.18 Å, 2 Zr at 2.10 to 2.17 Å and 4 O at 2.57 to 2.69 Å. The site of O that holds N is of kind 1 of 4, which has 2 Hf at 2.12 to 2.24 Å and 2 Zr at 2.15 to 2.26 Å in the perfect crystal.", "W_Hf(+2)": "One W lies on a 7-fold site of Hf, with 7 O at 1.84 to 2.19 Å."}, "primitive_cell_Å": ["0.0000 5.0511 0.0000", "-0.0077 0.0000 5.0781", "5.2654 0.0000 -0.0080"], "supercell_matrix": [[-2, 1, -1], [1, -2, -1], [-1, -2, 1]], "nearest_image_Å": 12.5}, "run_times": ["r²SCAN relaxation in VASP, with core levels and a triplet's single point, 3 runs (144 atoms): 1,126 to 1,362 s each on 16 vCPUs (AMD EPYC, Intel Xeon).", "r²SCAN relaxation of the perfect cell in VASP, with core levels (144 atoms): 748 s on 16 vCPUs (AMD EPYC).", "r²SCAN single point in VASP, and its Bader charges in critic2, 4 runs (144 atoms): 220 to 322 s each on 16 vCPUs (AMD EPYC).", "r²SCAN single points without a core hole and with each, in VASP, from a semilocal warm-up, 5 runs (144 atoms): 438 to 1,071 s each on 16 vCPUs (AMD EPYC).", "HSE06 single point without a core hole, in VASP, from a semilocal warm-up, 4 runs (144 atoms): 1,276 to 1,847 s each on 16 vCPUs (AMD EPYC, Intel Xeon).", "HSE06 single point with a core hole, in VASP, from a semilocal warm-up, 10 runs (144 atoms): 953 to 1,629 s each on 16 vCPUs (AMD EPYC, Intel Xeon).", "PBEsol single points without a core hole and with each, in VASP, from a semilocal warm-up, 5 runs (144 atoms): 208 to 607 s each on 16 vCPUs (AMD EPYC, Intel Xeon).", "PBEsol single point without a core hole, in VASP, from a semilocal warm-up (144 atoms): 122 s on 16 vCPUs (AMD EPYC)."]}